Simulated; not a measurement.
{"formula": "PbAc2MgO6", "space_group": "P2_1/c", "property": "refractive index and optical absorption", "method": {"name": "r²SCAN by independent particles, moved to HSE06's gap, without excitons, local fields, phonons or spin–orbit coupling", "program": "dft", "known_error": "In our tests on 54 crystals with direct gaps over 1.2 eV, it missed the refractive index measured below the gap by 3% on average, while Abbe numbers were about a quarter too high, and absorption near the edge was often only half the measured."}, "notes": ["The onsets share the error of HSE06's gap. In our tests on 150 semiconductors to which it gave 1 to 4 eV, HSE06 missed the measured gap by 0.3 eV on average, and was up to about 1 eV too narrow in ionic ones.", "The remaining notes are on the crystal's structure and ground state.", "The gap in r²SCAN is typically 20 to 30% too narrow, by our tests."], "structure": {"cell": {"a": 5.84, "b": 5.911, "c": 10.118, "beta": 125.03}, "sites": [["Pb", "2a", 0, 0, 0], ["Mg", "2d", 0.5, 0, 0.5], ["Ac", "4e", 0.2599, 0.0392, 0.7506], ["O", "4e", 0.1691, 0.0252, 0.2547], ["O", "4e", 0.2606, 0.7067, 0.0461], ["O", "4e", 0.3406, 0.2144, 0.0466]], "relaxed_in": "r²SCAN", "starting_structure": "a calculated one from the Alexandria database"}, "values": {"refractive_index_at_long_wavelengths": 2.07, "electronic_permittivity": 4.29, "refractive_index_at_589_nm": 2.12, "refractive_index_at_589_nm_by_polarisation": {"at 17° from c": 2.11, "along b": 2.12, "at 18° from a": 2.14}, "birefringence_at_long_wavelengths": 0.023, "birefringence_at_589_nm": 0.025, "abbe_number": 26, "onset_of_direct_absorption_at_1_per_μm_eV": 3.86, "onset_above_band_gap_eV": 0.35, "onset_of_direct_absorption_at_10_per_μm_eV": 4.15, "direct_absorption_at_589_nm_per_μm": 0, "efficiency_of_an_ideal_solar_cell_0.5_μm_thick_by_direct_absorption_percent": 0.1}, "ground_state": {"method": "r²SCAN", "program": "dft", "energy_above_hull_meV_per_atom": 0, "magnetic_order": "none"}, "notes_on_the_results": {"notes": ["Every transition is moved up by 0.88 eV, which makes the least direct gap 3.85 eV, as in HSE06. The band gap in HSE06 is 3.50 eV, and without phonons nothing is absorbed between the two.", "The transition across r²SCAN's least direct gap, at Γ, is allowed: its Kane energy 2|p|²/m is 5.19 eV, as a mean over polarisations. That is summed over the 4 transitions within about 0.03 eV of the lowest.", "The polarisations' onsets lie close together: their spread, from where one reaches 1 per μm to where all do, is 0.03 eV.", "Up to 11 eV, the mean ε₂, smoothed by 0.1 eV, has peaks of 2.3 at 5.5 eV and 6.5 at 8.6 eV."]}, "run_times": {"this_property": ["HSE06 single point with band energies (20 atoms, 36 k-points, bands at 7 k-points): 50 s on 32 vCPUs (Intel Xeon).", "r²SCAN single point with independent-particle optics, 2 runs (20 atoms, 75 k-points): 87 s (1 k-point for the optics, 80 empty bands) and 22 min (109 empty bands, k·p interpolation between the k-points) on 4 vCPUs (Intel Xeon).", "Together these used 2.0 vCPU-hours."]}}